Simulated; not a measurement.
{"formula": "NaFeMo2O8", "space_group": "C2/c", "property": "lattice thermal conductivity", "of": {"temperature_K": 600}, "method": {"name": "the phonons' Boltzmann equation with three-phonon, four-phonon and isotope scattering but none by spins, and wave-like tunnelling between branches, on forces from r²SCAN+U", "program": "The DFT code, phono3py 4.13 and FourPhonon 1.3, with our own scripts for the force constants", "known_error": "In our tests near 300 K, some in PBEsol, crystals that were too anharmonic for this method or had imaginary modes came out at 0.3 to 4 times the measured value."}, "notes": ["The crystal is taken as perfectly ordered, and any mixing of its elements on one kind of site, as in a solid solution, would usually lower the conductivity, and greatly if their masses differ widely.", "An element's sites are numbered in the order in which the structure lists them.", "Wavevectors q are in the reciprocal axes of the conventional cell.", "The remaining notes are on the crystal's structure and ground state.", "In our tests on oxides, the gap in r²SCAN with a U missed measured ones by 0.5 eV on average, and was about as often too wide as too narrow.", "r²SCAN+U can choose the wrong magnetic order, or give one to a crystal that really has none."], "caution": "Some of these results are doubtful; see the notes after them.", "values": {"conductivity_W_per_m_K": null}, "structure": {"cell": {"a": 9.894, "b": 5.265, "c": 13.617, "beta": 91.03}, "sites": [["Na", "4e", 0, 0.0755, 0.25], ["Fe", "4a", 0, 0, 0], ["Mo", "8f", 0.1778, 0.4644, 0.6194], ["O", "8f", 0.0792, 0.1773, 0.6182], ["O", "8f", 0.103, 0.317, 0.0369], ["O", "8f", 0.1512, 0.1002, 0.4148], ["O", "8f", 0.1723, 0.3976, 0.2339]], "relaxed_in": "r²SCAN+U (U = 2.5 eV on Fe and 2.7 eV on Mo)", "starting_structure": "a calculated one from the Materials Project"}, "ground_state": {"method": "r²SCAN+U", "program": "dft", "energy_above_hull_meV_per_atom": 2, "magnetic_order": "antiferromagnetic"}, "notes_on_the_results": {"notes": ["The conductivity isn't settled, since the calculation gives its phonons a mean width of 15.4% of their frequencies, counting none as over 100%, which is too wide for the method, whose limit is 8%. That width may be the method's error, since the crystal has stiff bonds, with phonons up to 977 cm⁻¹, and where such bonds swing, as in a molecular ion, this method can overstate four-phonon scattering. Without four-phonon scattering, whose calculated rates are unsure once they are so high, the mean width would be 7.0%. The fitted force constants give no imaginary phonon.", "The solution itself came to 1.00 W/(m K), as a mean over directions. That and the figures below may be far off, and count as no values. In our tests, crystals that were too anharmonic mostly came out at 0.4 to 0.9 times their measured conductivities, but CuI at 4 times. The force constants were fitted to the forces in 18 randomly displaced supercells, with Born charges found by perturbation theory with PBEsol+U, on the crystal as relaxed in that, with a U of 3.5 eV on Fe and 4.38 eV on Mo.", "By direction, the solution came to 1.18 W/(m K) along a, 0.99 along b and 0.84 along c, and its principal values are 0.82, 0.99 and 1.20. The lowest lies 13° from the normal to a and b.", "The forces are those of the antiferromagnetic state that was calculated, at 0 K. Its spins then have less symmetry than the crystal, so the fit averages the force constants over their domains, and misses the harmonic forces by 0.2%. Heat that the spins carry is left out, and so is their scattering of phonons. That scattering would lower the lattice's part, above all where the spins are disordered. In our test at 300 K, MnF₂, MnO and MnTe, and NiO and Fe₂O₃ with a U, came out at 0.7 to 1.4 times their measured conductivities, but Cr₂O₃ at 3.4 times.", "The heat capacity is 2.55 MJ/(m³ K). In displacements as large as classical thermal motion's, the cubic forces are 21% of the harmonic ones. The strongest bonds set that figure, which says little of a loosely held atom. Over all the modes, most of which carry little heat, the phonons' widths are on average 15.4% of their frequencies, and would be 7.0% without four-phonon scattering. Four-phonon collisions make 47% of the scattering of those that carry the heat.", "Half of the heat is carried by phonons below 75 cm⁻¹, and nine tenths below 811, in a spectrum that reaches 977 and whose widest gap runs from 445 to 743. Half is carried by free paths of over 0.66 nm, in modes that hold 3.2% of the heat capacity. Half is carried by phonons that are faster than 1.9 km/s, and half by those that live longer than 0.37 ps. These medians follow whichever modes still carry the heat, so more scattering can raise them.", "By frequency, in steps of 100 cm⁻¹ from zero, the shares of the heat are 56, 11, 11, 6, 1, 0, 0, 3 and 7%, with 3% above 900. By branch, counted from the lowest at each wavevector, the first 6 carry 9, 18, 13, 4, 4 and 4%, and the other 66 together 48%.", "These are the 8 modes with the largest shares of the heat on this mesh of 270 wavevectors, each with its number of equivalent wavevectors, its frequency, speed and lifetime, and their joint share: branch 3 at q = (0, 0, 1/3), ×2, 28 cm⁻¹, 3.3 km/s, 4.2 ps, 3.0%; branch 2 at q = (0, 0, 1/3), ×2, 17 cm⁻¹, 2.8 km/s, 5.7 ps, 2.9%; branch 3 at q = (1/5, 0, 0), ×2, 37 cm⁻¹, 5.2 km/s, 1.8 ps, 2.3%; branch 2 at q = (1/5, 1/9, 0), ×4, 26 cm⁻¹, 2.6 km/s, 3.4 ps, 2.0%; branch 2 at q = (1/5, 1/9, −1/3), ×4, 31 cm⁻¹, 2.8 km/s, 3.0 ps, 1.9%; branch 2 at q = (0, 1/9, 0), ×2, 20 cm⁻¹, 2.6 km/s, 5.5 ps, 1.9%; branch 3 at q = (0, 1/9, 0), ×2, 27 cm⁻¹, 3.6 km/s, 2.6 ps, 1.7%; branch 2 at q = (0, 1/9, 1/3), ×4, 24 cm⁻¹, 2.7 km/s, 2.4 ps, 1.7%. The modes nearest Γ also stand for the longer waves that the mesh misses, so their shares, and those of the lowest frequencies, depend on the mesh. The four-phonon rates are sampled at random, so the lifetime and share of a mode that is scattered mostly that way can be far off.", "It would be 37% higher without four-phonon scattering, the same with one isotope of each element, and the same by relaxation times, which treat every collision as resisting the flow. Tunnelling between modes gives 70% of it, or 0.71 W/(m K), which is left out of the shares of the heat above. Our own correction for the longest sound waves, which phono3py's mesh samples poorly, gives 3% of the conductivity. In grains of 100 nm, whose walls scatter every phonon, it is 0.99 W/(m K), or 99% as much. That includes 0.71 W/(m K) of tunnelling, which was calculated again with the walls' scattering added to the modes' widths. Of the heat in those grains, tunnelling aside, half is carried below 82 cm⁻¹ and nine tenths below 816, and the lowest three branches carry 38%. With tunnelling, the conductivity within such a grain is 1.17 W/(m K) along a, 0.98 along b and 0.83 along c. Tunnelling isn't calculated again for the mean values without four-phonon scattering and with one isotope of each element, but is held at 0.71 W/(m K).", "By the fitted force constants, the lowest optical mode at Γ is 36 cm⁻¹, moving the atoms mostly along a, with 51% of its kinetic energy on Mo, 32% on O (11% on O3) and 17% on Fe; and the lowest mode of the waves that double the cell, at q = (0, 0, 1/2), is 22 cm⁻¹, with 49% of its kinetic energy on Mo, 33% on O and 15% on Fe. Under 40 cm⁻¹ the fit can be off by tens of cm⁻¹, and can hide a weak instability. A mode can be low because its atoms are heavy, so these shares needn't show which atom is held most loosely.", "At 600 K its phonons are strongly damped. Heat then also shifts their frequencies, which is left out, and can change the value by a third or more. The widths and the four-phonon share may be too high, and the conductivity too low, since the crystal has stiff bonds, with phonons up to 977 cm⁻¹, and where such bonds swing, as in a molecular ion, this method can overstate four-phonon scattering.", "A separate calculation of its harmonic spectrum, by frozen waves, found no imaginary mode at its own wavevectors."]}, "run_times": {"this_property": ["Drawing of randomly displaced supercells: 9 s on 4 vCPUs (AMD EPYC).", "r²SCAN+U single point, 20 runs (spin-polarised): from 68 s (288 atoms, 1 k-point) to 7.5 min (480 atoms, 2 k-points) on 16 vCPUs (AMD EPYC), summing to 67 min.", "PBEsol+U single point, 2 runs (96 atoms, spin-polarised): 21 s (12 k-points) and 93 s (36 k-points) on 16 vCPUs (AMD EPYC).", "PBEsol+U relaxation (96 atoms, 12 k-points, spin-polarised, 7 steps): 1.8 min on 16 vCPUs (AMD EPYC).", "PBEsol+U single point with band energies, 2 runs (96 atoms, 36 k-points, spin-polarised): 2.2 min (bands at 28 k-points) and 2.7 min (bands at 34 k-points) on 16 vCPUs (AMD EPYC).", "PBEsol+U DFPT permittivity and Born charges with their ground state (96 atoms, 12 k-points, further k-points of its own for the field's response, spin-polarised): 7.8 min on 16 vCPUs (AMD EPYC).", "phono3py and FourPhonon, phonon Boltzmann transport with three-phonon scattering and randomly sampled four-phonon processes, after a fit of force constants to given forces (24 atoms, 270 three-phonon q-points): 8.4 min on 16 vCPUs (AMD EPYC).", "Together these used 24 vCPU-hours."]}}